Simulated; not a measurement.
{"formula": "Cs2HfS3", "space_group": "Cmcm", "property": "lattice thermal conductivity", "of": {"temperature_K": 600}, "method": {"name": "the phonons' Boltzmann equation with three-phonon, four-phonon and isotope scattering, and wave-like tunnelling between branches, on forces from r²SCAN+rVV10", "program": "The DFT code, phono3py 4.13 and FourPhonon 1.3, with our own scripts for the force constants", "known_error": "In our tests near 300 K, some in PBEsol, crystals that were too anharmonic for this method or had imaginary modes came out at 0.3 to 4 times the measured value."}, "notes": ["The crystal is taken as perfectly ordered, and any mixing of its elements on one kind of site, as in a solid solution, would usually lower the conductivity, and greatly if their masses differ widely.", "An element's sites are numbered in the order in which the structure lists them.", "Wavevectors q are in the reciprocal axes of the conventional cell.", "The values leave out spin–orbit coupling.", "The remaining notes are on the crystal's structure and ground state.", "The gap in r²SCAN+rVV10 is typically 20 to 30% too narrow, by our tests."], "caution": "Some of these results are doubtful; see the notes after them.", "values": {"conductivity_W_per_m_K": null}, "structure": {"cell": {"a": 12.655, "b": 9.142, "c": 6.794}, "sites": [["Cs", "8g", 0.1553, 0.1596, 0.25], ["Hf", "4c", 0, 0.5805, 0.25], ["S", "4c", 0, 0.8368, 0.25], ["S", "8e", 0.3664, 0, 0]], "relaxed_in": "r²SCAN+rVV10", "starting_structure": "a calculated one, made by putting other elements into a structure from the Materials Project or the Crystallography Open Database and relaxing it with the learned potential PET-OMat"}, "ground_state": {"method": "r²SCAN+rVV10", "program": "dft", "energy_above_hull_meV_per_atom": 0, "magnetic_order": "none"}, "notes_on_the_results": {"notes": ["The conductivity isn't settled, since at 600 K the calculated widths of its phonons are on average 13.8% of their frequencies, and we trust this perturbation theory only up to 8%. Without four-phonon scattering, whose calculated rates are unsure once they are so high, the mean width would be 8.0%. The fitted force constants give no imaginary phonon.", "The solution itself came to 0.42 W/(m K), as a mean over directions. That and the figures below may be far off, and count as no values. In our tests, crystals that were too anharmonic mostly came out at 0.4 to 0.9 times their measured conductivities, but CuI at 4 times. The force constants were fitted to the forces in 118 randomly displaced supercells, with Born charges found by perturbation theory with r²SCAN.", "By direction, the solution came to 0.27 W/(m K) along a, 0.34 along b and 0.64 along c.", "The heat capacity is 1.24 MJ/(m³ K). In displacements as large as classical thermal motion's, the cubic forces are 29% of the harmonic ones. The strongest bonds set that figure, which says little of a loosely held atom. Over all the modes, most of which carry little heat, the phonons' widths are on average 13.8% of their frequencies, and would be 8.0% without four-phonon scattering. Four-phonon collisions make 31% of the scattering of those that carry the heat.", "Half of the heat is carried by phonons below 59 cm⁻¹, and nine tenths below 305, in a spectrum that reaches 409 and whose widest gap runs from 194 to 224. Half is carried by free paths of over 1.8 nm, in modes that hold 2.4% of the heat capacity. Half is carried by phonons that are faster than 1.8 km/s, and half by those that live longer than 0.62 ps. These medians follow whichever modes still carry the heat, so more scattering can raise them. Those figures are of the mean over directions. In the worst one, half of the heat is carried by modes that hold 0.27% of the heat capacity, and the carriers' velocities have a median component that way of 1.2 km/s, and their lifetimes a median of 2.9 ps. In the best, those are 1.7%, 1.9 km/s and 0.39 ps.", "By frequency, in steps of 50 cm⁻¹ from zero, the shares of the heat are 46, 8, 6, 2, 5, 21 and 9%, with 2% above 350. By branch, counted from the lowest at each wavevector, the first 6 carry 12, 15, 15, 1, 1 and 1%, and the other 30 together 55%.", "These are the 8 modes with the largest shares of the heat on this mesh of 770 wavevectors, each with its number of equivalent wavevectors, its frequency, speed and lifetime, and their joint share: branch 3 at q = (1/5, 0, 0), ×2, 16 cm⁻¹, 2.9 km/s, 12 ps, 2.2%; branch 3 at q = (0, 0, 1/11), ×2, 17 cm⁻¹, 3.6 km/s, 9.2 ps, 1.9%; branch 3 at q = (0, 1/7, 0), ×2, 17 cm⁻¹, 3.2 km/s, 9.1 ps, 1.9%; branch 2 at q = (1/5, 1/7, 1/11), ×8, 17 cm⁻¹, 1.8 km/s, 9.1 ps, 1.8%; branch 27 at q = (1/5, 1/7, 1/11), ×8, 252 cm⁻¹, 9.4 km/s, 0.41 ps, 1.6%; branch 3 at q = (1/5, 1/7, 0), ×4, 22 cm⁻¹, 2.8 km/s, 6.1 ps, 1.6%; branch 1 at q = (1/5, 0, 0), ×2, 7 cm⁻¹, 1.3 km/s, 42 ps, 1.5%; branch 29 at q = (0, 1/7, 1/11), ×4, 266 cm⁻¹, 13 km/s, 0.41 ps, 1.5%. The modes nearest Γ also stand for the longer waves that the mesh misses, so their shares, and those of the lowest frequencies, depend on the mesh. The four-phonon rates are sampled at random, so the lifetime and share of a mode that is scattered mostly that way can be far off.", "It would be 38% higher without four-phonon scattering, the same with one isotope of each element, and the same by relaxation times, which treat every collision as resisting the flow. Tunnelling between modes gives 36% of it, or 0.15 W/(m K), which is left out of the shares of the heat above. Our own correction for the longest sound waves, which phono3py's mesh samples poorly, gives 5% of the conductivity. In grains of 100 nm, whose walls scatter every phonon, it is 0.40 W/(m K), or 95% as much. That includes 0.15 W/(m K) of tunnelling, which was calculated again with the walls' scattering added to the modes' widths. Of the heat in those grains, tunnelling aside, half is carried below 73 cm⁻¹ and nine tenths below 307, and the lowest three branches carry 39%. With tunnelling, the conductivity within such a grain is 0.26 W/(m K) along a, 0.32 along b and 0.63 along c. Tunnelling isn't calculated again for the mean values without four-phonon scattering and with one isotope of each element, but is held at 0.15 W/(m K).", "By the fitted force constants, the lowest optical mode at Γ is 38 cm⁻¹, moving the atoms mostly along c, with 91% of its kinetic energy on Cs; and the lowest mode of the waves that double the cell, at q = (1/2, 1/2, 0), is 20 cm⁻¹, with 61% of its kinetic energy on Cs and 35% on S (23% on S1 and 12% on S2). Under 40 cm⁻¹ the fit can be off by tens of cm⁻¹, and can hide a weak instability. A mode can be low because its atoms are heavy, so these shares needn't show which atom is held most loosely.", "At 600 K its phonons are strongly damped. Heat then also shifts their frequencies, which is left out, and can change the value by a third or more.", "A separate calculation of its harmonic spectrum, by frozen waves, found no imaginary mode at its own wavevectors."]}, "run_times": {"this_property": ["Drawing of randomly displaced supercells: 2 s on 4 vCPUs (AMD EPYC).", "r²SCAN+rVV10 single point, 53 runs: from 6 s (36 atoms, 6 k-points) to 51 s (60 atoms, 9 k-points) on 16 vCPUs, summing to 18 min.", "r²SCAN+rVV10 single point, 61 runs: from 17 s (36 atoms, 6 k-points) to 1.9 min (60 atoms, 6 k-points) on 4 vCPUs, summing to 44 min.", "r²SCAN+rVV10 single point, 8 runs: from 3 s (60 atoms, 2×2×2 k-mesh) to 4 s (60 atoms, 12 k-points) on one H100 GPU, summing to 26 s.", "r²SCAN DFPT permittivity and Born charges with their ground state (12 atoms, 36 k-points, 5×5×5 k-mesh for the density and further k-points of its own for the field's response): 3.1 min on 4 vCPUs (Intel Xeon 6975P-C).", "phono3py and FourPhonon, phonon Boltzmann transport with three-phonon scattering and randomly sampled four-phonon processes, after a fit of force constants to given forces (12 atoms, 770 three-phonon q-points): 3.9 min on 16 vCPUs (AMD EPYC).", "Together these used 8.9 vCPU-hours and 26 s of an H100."]}}